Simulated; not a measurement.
{"formula": "CsTl3In2Cl6", "space_group": "C2/m", "property": "spin–orbit splittings at the band edges", "method": {"name": "r²SCAN with spin–orbit coupling", "program": "dft", "known_error": "In our tests on 11 semiconductors with no atom heavier than tellurium, r²SCAN's split-off energies were typically 5% under the measured ones (in Carrier and Wei, arXiv:cond-mat/0403409), while its gaps are usually too narrow, and its spin splittings have had only one test against measurement (Sakano et al., arXiv:1205.3005)."}, "notes": ["The bands, and so the gap, were made self-consistent with spin–orbit coupling, with no atom moved.", "The crystal has an inversion, which with time reversal keeps every level twofold, so no band's spins are split.", "Coordinates of k are in the reciprocal axes of the conventional cell.", "The remaining notes are on the crystal's structure and ground state.", "Without spin–orbit coupling, the gap in r²SCAN+rVV10 of a halide of Tl or Pb is typically about 10% too narrow.", "With spin–orbit coupling a gap in r²SCAN+rVV10 is usually too narrow, so it needn't be nearer the real one than the gap without."], "caution": "The crystal's structure or ground state is in some doubt; see the notes after the results.", "values": {"r²SCAN_gap_without_the_coupling_eV": 2.7, "r²SCAN_gap_with_the_coupling_eV": 2.44, "valence_top_at": "zone-boundary point k = (1, 0, 0)", "conduction_bottom_at": "Γ", "valence_spin_splitting_meV": 0, "valence_spin_splitting_coefficient_α_eV_Å": 0, "conduction_spin_splitting_meV": 0, "conduction_spin_splitting_coefficient_α_eV_Å": 0}, "structure": {"cell": {"a": 17.9, "b": 5.456, "c": 7.929, "beta": 115.43}, "sites": [["Cs", "2a", 0, 0, 0], ["Tl", "2c", 0, 0, 0.5], ["Tl", "4i", 0.3359, 0, 0.2777], ["In", "4i", 0.3226, 0, 0.7644], ["Cl", "4i", 0.1747, 0, 0.4242], ["Cl", "4i", 0.1669, 0, -0.0965], ["Cl", "4i", 0.4885, 0, 0.719]], "relaxed_in": "r²SCAN+rVV10", "starting_structure": "a calculated one from the Alexandria database"}, "ground_state": {"method": "r²SCAN+rVV10", "program": "dft", "energy_above_hull_meV_per_atom": 51, "magnetic_order": "none"}, "notes_on_the_results": {"notes": ["Without the coupling, neither edge is a threefold level that lies clear of the other bands, so no split-off energy is given.", "The remaining notes are on the crystal's structure and ground state.", "The crystal's relaxation moved far from the starting structure."]}, "run_times": {"this_property": ["r²SCAN single point, 2 runs (12 atoms): 13 s (24 k-points) and 33 s (120 k-points) on 4 vCPUs (Intel Xeon).", "r²SCAN single point with band energies, 2 runs (12 atoms, 24 k-points): 10 s (bands at 66 k-points) and 12 s (bands at 52 k-points) on 16 vCPUs (Intel Xeon).", "r²SCAN single point with band energies (12 atoms, 24 k-points, bands at 15 k-points): 17 s on 4 vCPUs (Intel Xeon).", "r²SCAN+SOC single point with band energies (12 atoms, 24 k-points, with a search for the band edges over many further k-points): 18 s on 16 vCPUs (Intel Xeon).", "Together these used 15 vCPU-minutes."]}}